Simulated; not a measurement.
{"formula": "SiAs2", "space_group": "Pa-3", "property": "relaxed structure and ground state", "method": {"name": "r²SCAN", "program": "VASP 6.6.1", "in_general": "The crystal is relaxed with density functional theory in VASP, a plane-wave PAW code, using r²SCAN, a meta-GGA functional, with spin. DFT starts from a learned potential's guess (PET-MAD or PET-OMat) where that lies near the starting structure, and from the starting structure too where the guess goes far. A few collinear magnetic orders are tried wherever a moment survives, and the relaxation keeps the starting symmetry unless such an order lowers it. All this is at 0 K, for perfectly ordered crystals, without zero-point energy, spin–orbit coupling, a Hubbard U or long-range dispersion forces. VASP gives the energies, forces and stresses, and our own optimiser moves the atoms and the cell, with the stress corrected for the finite cutoff."}, "values": {"volume_Å3_per_atom": 18.51, "density_g_per_cm3": 5.32, "formation_energy_eV_per_atom": 0.034, "cohesive_energy_eV_per_atom": 3.43, "band_gap_eV": 0.0, "magnetic_order": "none"}, "structure": {"cell": {"a": 6.057}, "sites": [["Si", "4a", 0, 0, 0], ["As", "8c", 0.3855, 0.3855, 0.3855]], "relaxed_in": "r²SCAN", "starting_structure": "a calculated one from the Materials Project", "before_relaxation": {"space_group": "Pa-3", "cell": {"a": 6.104}, "sites": [["Si", "4a", 0, 0, 0], ["As", "8c", 0.3843, 0.3843, 0.3843]]}}, "notes_on_the_results": {"notes": ["Relaxed SiAs₂: space group Pa-3, 12 atoms in the primitive cell, 18.51 Å³ per atom, 5.32 g/cm³", "Neighbours: Si has 6 As at 2.53 Å [SiAs₆ octahedron, angles 86 to 94°]. As has 1 As at 2.40 Å and 3 Si at 2.53 Å.", "Formation energy: 0.034 eV per atom, from Si (space group Fd-3m) and black As (space group Cmce, not its usual form).", "Magnetism: no moments survive from a start with parallel spins.", "Band gap (r²SCAN): none, so it is a metal. Its electrons could fill whole bands, but these overlap the next by at least 0.74 eV. The density of states at the Fermi level, averaged over about 0.1 eV, is 0.15 per eV per atom."]}, "run_times": {"this_calculation": ["VASP, r²SCAN single point, 2 runs (12 atoms): 56 s (3×3×3 k-mesh, spin-polarised, light settings) and 1.9 min (250 k-points) on 4 vCPUs (Intel Xeon).", "The learned potential PET-OMat, finite-difference Hessian to precondition DFT's relaxation (12 atoms): 11 s on 4 vCPUs (Intel Xeon).", "VASP, r²SCAN relaxation (12 atoms, 5×5×5 k-mesh, 2 steps): 61 s on 16 vCPUs (AMD EPYC).", "VASP, r²SCAN single point with band energies (12 atoms, 250 k-points, bands at 35 k-points): 1.9 min on 16 vCPUs (AMD EPYC).", "Together these used 58 vCPU-minutes."]}}